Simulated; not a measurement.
{"formula": "Zr2CoGa3", "space_group": "Cm", "property": "magnetic moments under pressure", "method": {"name": "r²SCAN, from cells of slightly less and more volume with the shape and atoms relaxed, at 0 K", "program": "dft", "known_error": "In our tests of r²SCAN on three strongly magnetic metals, the net moment's fall with pressure was within 12% of the measured one in two of them, but three times too small in YFe₂, and in 29 crystals whose d ln m/d ln V was 1 or more, another meta-GGA found no magnetic order in half, and typically differed by a factor of two in the rest."}, "notes": ["The remaining notes are on the crystal's structure and ground state.", "r²SCAN puts the magnetic metals Cr, Fe and Co too low in energy beside many of their compounds, so one that has been made can seem unstable, most of all where that element is among its competing phases.", "A non-collinear magnetic order, of which none was calculated, may be lower.", "r²SCAN can give a metal moments that are too large, or that the real one lacks, and can choose the wrong order."], "caution": "Some of these results are doubtful; see the notes after them.", "values": {"log_moment_slope_with_log_volume": 2.14, "hydrostatic_bulk_modulus_GPa": 127}, "structure": {"cell": {"a": 9.831, "b": 4.137, "c": 6.514, "beta": 131.06}, "sites": [["Zr", "2a", 0, 0, 0], ["Zr", "2a", 0.0829, 0, 0.5863], ["Co", "2a", 0.3759, 0, 0.5966], ["Ga", "2a", 0.3778, 0, 0.1887], ["Ga", "2a", 0.6932, 0, 0.9714], ["Ga", "2a", 0.7144, 0, 0.4246]], "relaxed_in": "r²SCAN", "starting_structure": "a calculated one from the Materials Project"}, "ground_state": {"method": "r²SCAN", "program": "dft", "energy_above_hull_meV_per_atom": 50, "magnetic_order": "antiferromagnetic"}, "notes_on_the_results": {"notes": ["With 2% less and more volume (steps of 0.02 in ln V), and the shape and atoms relaxed, in the same magnetic order, the pressure changes by +2.66 and −2.42 GPa, which is a bulk modulus of 127 GPa. Each 1% of volume changes a by 0.40%, b by 0.20% and c by 0.40%, and the angles too.", "The integral of the spin density's size, which is 0.30 μB per atom, changes by −4.31% when squeezed and by +4.23% when stretched, so d ln m/d ln V is 2.14.", "Its elastic constants didn't settle whether the structure is mechanically stable, and these results are for it with its symmetry kept.", "The remaining notes are on the crystal's structure and ground state.", "Learned potentials relaxed some other structures of this formula and put them higher, and DFT didn't calculate them, so one may still be lower.", "In its magnetic order, a distortion shifts atoms by up to 0.01 Å, which is averaged out in the structure that is given."]}, "run_times": {"this_property": ["r²SCAN relaxation in a fixed cell, 9 runs (24 atoms, 245 k-points, spin-polarised): from 3.8 min (2 steps) to 7.2 min (4 steps) on 16 vCPUs (Intel Xeon), summing to 41 min."]}}